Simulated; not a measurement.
{"formula": "K2Sb2TeS3", "space_group": "P1", "property": "band gap", "method": {"name": "HSE06, without phonons or spin–orbit coupling, but for the values that name the coupling", "program": "dft", "known_error": "In our tests on 150 semiconductors to which it gave 1 to 4 eV, HSE06 missed the measured gap by 0.3 eV on average, and was up to about 1 eV too narrow in ionic ones."}, "notes": ["The change that spin–orbit coupling makes to the gap is from HSE06 made self-consistent with it.", "In our tests on 16 gaps under 4 eV, HSE06 with the coupling was 0.2 eV narrower than measured on average, and it can be 1 eV narrower in an ionic crystal.", "Coordinates of k are in the reciprocal axes of the conventional cell."], "values": {"band_gap_eV": 1.67, "gap_type": "indirect", "valence_top_at": "zone-boundary point k = (0.5, −0.5, 0)", "conduction_bottom_at": "zone-boundary point k = (0.5, 0.5, −0.5)", "least_direct_gap_eV": 1.83, "least_direct_gap_at": "zone-boundary point k = (0.5, −0.5, 0)", "band_gap_with_spin_orbit_eV": 1.61, "least_direct_gap_with_spin_orbit_eV": 1.71}, "structure": {"cell": {"a": 6.319, "b": 6.641, "c": 7.061, "alpha": 113.21, "beta": 107.14, "gamma": 94.88}, "sites": [["K", "1a", 0, 0, 0], ["K", "1a", 0.3003, 0.7039, 0.5009], ["Sb", "1a", 0.5637, 0.4327, 0.9836], ["Sb", "1a", 0.7157, 0.2395, 0.4394], ["Te", "1a", 0.9911, 0.4733, 0.9352], ["S", "1a", 0.3649, 0.2165, 0.5128], ["S", "1a", 0.4987, 0.0694, -0.0129], ["S", "1a", 0.7678, 0.6063, 0.432]], "relaxed_in": "r²SCAN+rVV10", "starting_structure": "a calculated one from the Open Quantum Materials Database"}, "ground_state": {"method": "r²SCAN+rVV10", "program": "dft", "energy_above_hull_meV_per_atom": 29, "band_gap_eV": 1.31, "band_gap_with_spin_orbit_eV": 1.26, "magnetic_order": "none"}, "run_times": {"this_property": ["HSE06 single point with band energies, 2 runs (8 atoms): 6 s (3×3×3 k-mesh, bands at 3 k-points) and 34 s (64 k-points, bands at 4 k-points) on 16 vCPUs.", "HSE06+SOC single point with band energies (8 atoms, 3×3×3 k-mesh, bands at 3 k-points): 3.2 min on 16 vCPUs (Intel Xeon).", "Together these used 61 vCPU-minutes."]}}